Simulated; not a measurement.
{"formula": "Ce4N2S3", "space_group": "C2/m", "property": "orbital make-up of the electronic states", "method": {"name": "r²SCAN, with Löwdin's projections of the states", "program": "our DFT code", "known_error": "In our tests on 61 crystals, our DFT code and VASP agreed within 0.05 eV on a centre and 1 point on a share nine times in ten, but another choice of orbitals often changes a share by 10 to 60% of itself, and typically moves a centre by 0.1 eV, or by 0.3 for an early metal's d and 0.7 for a metal's p."}, "notes": ["Our DFT code projects the states on free atoms' orbitals, made orthogonal by Löwdin's method, and our own script averages over energy, so counts and shares are approximate.", "A shell's centre is the mean energy of the middle 80% of its filled states, over all its element's atoms, and its marks are the means around their 10% and 90% points. Its count includes its share of the bonds, so a formally empty shell has one too.", "What a shell has below the lowest energy that is counted, as in the 2s bands of N, O and F, is left out, so its count can be short.", "Energies are from the Fermi level, and states are counted down to −12 eV. A shell may have gaps between its marks, so its centre is a mean and needn't be a level. Weight in a distant band can pull a mark far out, and the centre too.", "Densities of states are of both spins, and are converged to about 5%, except beside narrow peaks and in dips. Those at the Fermi level are averaged over about 0.1 eV, so beside a steep edge they take in its tail.", "The rest of the states lies in shells that aren't named, such as most elements' outer s, or in no orbital, as between the atoms. Most metals' empty p shells aren't projected on, so their neighbours' counts and shares take in part of that weight.", "The d shell of Ce is wide enough to take in part of the neighbours' states, so its weight in the filled states and at the Fermi level can be too high.", "These states are calculated without spin–orbit coupling, which would split Ce 4f.", "The remaining notes are on the crystal's structure and ground state.", "r²SCAN leaves the 4f electron of trivalent Ce at the Fermi level, which can make an insulator a metal. A partly filled 4f shell has several states in r²SCAN, and a calculation can end in one that is up to 0.1 eV per atom above the lowest.", "r²SCAN can give a metal moments that are too large, or that the real one lacks, and can choose the wrong order."], "caution": "The crystal's structure or ground state is in some doubt; see the notes after the results.", "structure": {"cell": {"a": 13.535, "b": 4.002, "c": 10.437, "beta": 130.76}, "sites": [["Ce", "4i", 0.2511, 0, 0.3571], ["Ce", "4i", 0.4355, 0, 0.1379], ["N", "4i", 0.3497, 0, 0.6392], ["S", "2a", 0, 0, 0], ["S", "4i", 0.1645, 0, 0.7739]], "relaxed_in": "r²SCAN", "starting_structure": "a calculated one, made by putting other elements into a structure from the Materials Project or the Crystallography Open Database and relaxing it with the learned potential PET-OMat"}, "values": {"filled_shells": {"Ce 5d": {"electrons_per_atom": 1.5, "centre_eV": -3.64, "lower_mark_eV": -4.8, "upper_mark_eV": -2.2}, "Ce 4f": {"electrons_per_atom": 1.2, "centre_eV": -0.54, "lower_mark_eV": -3.0, "upper_mark_eV": 0.0}, "N 2p": {"electrons_per_atom": 3.8, "centre_eV": -2.93, "lower_mark_eV": -3.9, "upper_mark_eV": -2.3}, "S 3p": {"electrons_per_atom": 4.7, "centre_eV": -3.94, "lower_mark_eV": -4.9, "upper_mark_eV": -2.8}}, "states_at_the_fermi_level_per_eV_per_atom": null, "mean_states_per_eV_per_atom_in_ranges_from_the_fermi_level": {"−1.5 to 0 eV": 0.3, "−0.3 to 0 eV": 1.4, "0 to 0.3 eV": 0.27, "0 to 1.5 eV": 1.66}, "shares_at_the_fermi_level_percent": {"Ce 4f": 89, "Ce 5d": 9, "S 3p": 1, "the rest": 1}, "states_at_the_fermi_level_per_eV_per_atom_of_its_element": null}, "ground_state": {"method": "r²SCAN", "program": "our DFT code", "energy_above_hull_meV_per_atom": 0, "magnetic_order": "ferromagnetic", "kind_of_order_is_decided_in_this_method": false}, "notes_on_the_results": {"notes": ["No value is given for the states at the Fermi level, since the states vary too steeply with energy there for an average to describe them.", "Within 1.5 eV of the Fermi level the density of states, per eV and atom and averaged over about 0.1 eV, is highest (4.50) at the upper end of that range. Unaveraged, it is under 0.002, as in a gap or a very light band, from about −2.01 to −0.61 eV.", "The remaining notes are on the crystal's structure and ground state.", "The magnetic order is undecided, since the lowest states are too close to rank with confidence."]}, "run_times": {"this_property": ["Our DFT code, r²SCAN single point with density of states (9 atoms, 10×10×10 k-mesh, 18×18×18 k-mesh for the density of states, spin-polarised): 9.7 min on 16 vCPUs (Intel Xeon)."]}}